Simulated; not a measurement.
{"formula": "CaSiO3", "space_group": "P2_1/c", "property": "refractive index and optical absorption", "method": {"name": "r²SCAN by independent particles, moved to HSE06's gap, without excitons, local fields, phonons or spin–orbit coupling", "program": "dft", "known_error": "In our tests on 54 crystals with direct gaps over 1.2 eV, it missed the refractive index measured below the gap by 3% on average, while Abbe numbers were about a quarter too high, and absorption near the edge was often only half the measured."}, "notes": ["The onsets share the error of HSE06's gap. In our tests on 19 crystals other than halides to which it gave over 6 eV, HSE06 missed the measured gap, mostly an edge of absorption, by 0.65 eV on average, and was usually too narrow.", "The remaining notes are on the crystal's structure and ground state.", "The gap in r²SCAN is typically 20 to 30% too narrow, by our tests."], "structure": {"cell": {"a": 7.075, "b": 7.32, "c": 15.417, "beta": 95.51}, "sites": [["Ca", "4e", 0.0289, 0.1246, 0.2527], ["Ca", "4e", 0.2601, 0.6266, 0.5998], ["Ca", "4e", 0.2632, 0.1218, 0.602], ["Si", "4e", 0.2306, 0.1584, 0.9075], ["Si", "4e", 0.2306, 0.5924, 0.9076], ["Si", "4e", 0.4434, 0.6238, 0.3015], ["O", "4e", 0.0346, 0.6392, 0.8494], ["O", "4e", 0.0358, 0.1124, 0.8479], ["O", "4e", 0.2337, 0.1223, 0.0092], ["O", "4e", 0.2369, 0.6278, 0.0099], ["O", "4e", 0.2725, 0.1242, 0.39], ["O", "4e", 0.2997, 0.6238, 0.2144], ["O", "4e", 0.3299, 0.1253, 0.201], ["O", "4e", 0.4063, 0.6967, 0.8644], ["O", "4e", 0.4076, 0.0556, 0.8642]], "relaxed_in": "r²SCAN", "starting_structure": "a measured one from the Crystallography Open Database"}, "values": {"refractive_index_at_long_wavelengths": 1.62, "electronic_permittivity": 2.63, "refractive_index_at_589_nm": 1.63, "refractive_index_at_589_nm_by_polarisation": {"at 36° from a": 1.63, "along b": 1.64, "at 42° from c": 1.64}, "birefringence_at_long_wavelengths": 0.011, "birefringence_at_589_nm": 0.012, "abbe_number": 69, "onset_of_direct_absorption_at_1_per_μm_eV": 7.22, "onset_above_band_gap_eV": 0.52, "onset_of_direct_absorption_at_10_per_μm_eV": 8.16, "direct_absorption_at_589_nm_per_μm": 0, "efficiency_of_an_ideal_solar_cell_0.5_μm_thick_by_direct_absorption_percent": 0.0}, "measured": ["Measured: refractive index 1.63 (wollastonite, monoclinic, at 589 nm, mean index, natural mineral).", "Measured: size of the birefringence 0.015 (wollastonite, monoclinic, at 589 nm, mean value, natural mineral)."], "ground_state": {"method": "r²SCAN", "program": "dft", "energy_above_hull_meV_per_atom": 0, "magnetic_order": "none"}, "notes_on_the_results": {"notes": ["Every transition is moved up by 1.10 eV, which makes the least direct gap 6.73 eV, as in HSE06. The band gap in HSE06 is 6.71 eV, and without phonons nothing is absorbed between the two.", "The transition across r²SCAN's least direct gap, at Γ, is forbidden or nearly so: its Kane energy 2|p|²/m is under 0.01 eV. The first transition at that point whose mean Kane energy is 1 eV or more lies 0.56 eV higher.", "Direct absorption that is under 1 per μm, but can still matter in a thick piece, begins at the least direct gap of 6.73 eV.", "Some polarisation reaches 1 per μm at 6.99 eV, and at 7.40 eV all of them do, a spread of 0.42 eV. The first polarisation lies at 30° from a and the last at 15° from c, 81° apart.", "Up to 14 eV, the mean ε₂, smoothed, has a peak of 3.5 at 11.4 eV."]}, "run_times": {"this_property": ["HSE06 single point with band energies (60 atoms, 8 k-points, bands at 1 k-point): 35 s on 32 vCPUs (AMD EPYC).", "r²SCAN single point with independent-particle optics, 2 runs (60 atoms, 24 k-points): 55 s (1 k-point for the optics, 179 empty bands) and 16 min (244 empty bands) on 16 vCPUs (AMD EPYC).", "Together these used 4.9 vCPU-hours."]}}